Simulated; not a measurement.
{"formula": "YFe5", "space_group": "P6/mmm", "property": "Raman spectrum", "method": {"name": "harmonic modes at Γ, from force constants by displacements in r²SCAN", "program": "The DFT code, with our own scripts for the modes and their symmetries", "known_error": "In our tests on 8 metals, half of 23 measured Raman lines were met within 2.1%, but three were 13 to 15% off."}, "notes": ["The lines' areas aren't calculated.", "Scattering by magnons is left out.", "The k-points can move a metal's low modes far: in our tests a denser mesh raised one by half in one metal, and made a large imaginary one real in another.", "The remaining notes are on the crystal's structure and ground state.", "r²SCAN puts the magnetic metals Cr, Fe and Co too low in energy beside many of their compounds, so one that has been made can seem unstable, most of all where that element is among its competing phases.", "r²SCAN can give a metal moments that are too large, or that the real one lacks, and can choose the wrong order."], "caution": "Some of these results are doubtful; see the notes after them.", "structure": {"cell": {"a": 5.132, "c": 3.929}, "sites": [["Y", "1a", 0, 0, 0], ["Fe", "2c", "1/3", "2/3", 0], ["Fe", "3g", 0.5, 0, 0.5]], "relaxed_in": "r²SCAN", "starting_structure": "a calculated one from the Materials Project"}, "values": {"lines_allowed_by_symmetry": 1, "strongest_line_cm-1": 161, "strongest_line_percent_of_area": null, "strongest_line_efficiency_1e-9_per_cm_per_sr": null, "total_efficiency_1e-9_per_cm_per_sr": null, "lines": [{"frequency_cm-1": 161, "symmetry": "E2g", "kinetic_energy_and_motion": "Fe 100%"}], "optical_modes_by_where_symmetry_allows_them": {"Raman": "E2g", "infrared": "2A2u + 3E1u", "neither Raman nor infrared": "B1g + B1u + B2u + E2u"}}, "ground_state": {"method": "r²SCAN", "program": "dft", "energy_above_hull_meV_per_atom": 21, "magnetic_order": "ferromagnetic"}, "notes_on_the_results": {"notes": ["In r²SCAN the crystal has no gap, so any laser would be in resonance.", "A separate calculation of its harmonic spectrum, by frozen waves, found no imaginary mode at its own wavevectors."]}, "run_times": {"this_property": ["r²SCAN finite-difference Γ-point phonons with their ground state (6 atoms, 1,300 k-points, spin-polarised): 3.4 min on 16 vCPUs (AMD EPYC)."]}}